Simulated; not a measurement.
{"film": "amorphous InGaZnO₄ (cooled at 270 K/ps)", "defect": "one added H", "method": "Plane-wave PAW DFT in VASP 6.6.1, with the potentials In_d, Ga_d_GW, Zn, O and H, at 450 eV, in a periodic amorphous cell of about 72 metal atoms, made self-consistent at the one k-point (¼, ¼, ¼). Each run begins with a rough one in PBEsol, which in a charged cell gives a BRMIX warning, as it starts from neutral atoms. Every run is a single point at a structure that r²SCAN relaxed in our DFT code, in a cell that a learned potential had quenched. A defect's structure is a minimum from a search about one site. It needn't be the lowest there, nor its charge the stable one. The cell has one defect for about 100 O, and a uniform background cancels any charge. Its O are matched to the perfect film's by the least movement, which also names any vacant site, and a distance from the defect is from the nearest of that site and its H. r²SCAN and LAK are meta-GGAs, and HSE06 is a screened hybrid. A shift is a core electron's binding energy, as XPS sees it, less its element's mean in the perfect cell. An initial-state shift has no hole, and is that of the depth of r²SCAN's 1s level, for the metals too. A shift with the hole comes from the cost in total energy of taking an electron from one atom's O 1s, In 3d, Ga 2p or Zn 2p shell and out of the cell, while the valence electrons relax, without spin, and the atoms and the other core electrons are held. That cost less the 1s level's depth is set against its mean over eight O, or two atoms of that metal, drawn at random from the perfect cell, and the difference is added to the initial-state shift. A defect's cell is aligned with the perfect one on the levels of the half of the atoms that lie furthest from the defect. The atoms described are any hydroxyl's O, the nearest metal to any H on metal and, where electrons are trapped, the nearby metal or pair of metals whose spheres gain most s electrons in r²SCAN. Beside an H, those must also match the metals that hold the electrons in our DFT code. If that leaves no O or no metal, the most changed one is added, which is that within 4 Å whose 1s level the defect moves most, up or down. In, Ga and Zn count as bonded to O within 2.65, 2.35 and 2.5 Å, and to H within 2.45, 2.2 and 2.25, and H to O within 1.3.", "film's_making": "The film is modelled by 8 cubic, periodic and stoichiometric cells of 168 atoms, with no surface and no hydrogen of their own. A learned potential cooled each from a melt, at 270 K/ps from 1,900 to 700 K, at no pressure. r²SCAN relaxed the cells to zero pressure, though a cube keeps a shear stress of about 1 GPa, and aged them: it put a vacancy (neutral, and +2) or a proton at each O, or a hydride beside each metal atom, relaxed, undid that and relaxed again, and kept any form that was over 0.04 eV lower with no O–O or metal–metal bond. A wider search can still find lower ones. A sputtered or ALD film isn't made so, and its structure may differ.", "known_errors": "An initial-state shift can have the wrong sign beside a defect: in our first 450 or so defects, r²SCAN's hole added 0.4 to 1.0 eV at a hydroxyl, and took 0.3 to 1.0 eV from a metal with trapped electrons, 0.2 ± 0.1 from a hydride's metal and 0.1 ± 0.2 from an O beside a vacancy. Beside a charged defect that was alone, with no free carriers, the shifts would be roughly 0.2 eV higher for each positive charge and lower for each negative one, which can be 100% of them, and that isn't added. The few drawn atoms leave the zero of the shifts with a hole unsure by about 0.04 eV, or 8% of a shift of 0.5 eV. In five defects' cells, a cutoff of 600 eV or four k-points moved r²SCAN's shifts by at most 0.01 eV, or 2% of their mean size. Between gases, such shifts were within about 5% of those of PySCF with all electrons, though each metal had only two or three gases. No larger cell was tried, and no second code has repeated a film.", "lab_check": "Against hydroxyls' measured O 1s shifts in eight crystalline hydroxides and oxyhydroxides, r²SCAN's were 14% (0.16 eV) off on average, mostly too small, which passes our bar of 25%. LAK's and HSE06's were 12% off. In amorphous InGaZnO₄, ZnGa₂O₄ and ZnAl₂O₄, seven separations of O 1s from a metal's line, less the same in that metal's own oxide, were 92% (0.23 eV) off in r²SCAN, which misses that bar, though the sources themselves scatter by 0.1 to 0.3 eV. The shifts of metal–metal bonds in GaSe and InSe had the right sign and were 33% too small, but are too few for a test. No shift at a vacancy or a hydride was checked.", "series": "XPS shifts: added H atoms in amorphous InGaZnO₄ (cooled at 270 K/ps)", "cell": {"name": "cell 7, site 154", "atoms_with_no_defect": "In24 Ga24 Zn24 O96", "side_Å": 12.9, "film's_density_g/cm³": 5.75}, "charge": "+1", "hydrogen_is": "a hydroxyl", "atoms_within_4_Å_of_the_defect_or_described_below,_by_their_numbers_in_this_cell,_xyz_in_Å": "H 168: 0.00 0.00 0.00; O 154: -0.17 -0.92 -0.25; O 159: -0.45 1.72 1.12; Zn 50: -2.20 -1.05 -0.45; Ga 27: 0.06 0.61 2.52; In 14: 1.44 -1.35 -1.71; O 119: 0.80 0.49 -2.72; Zn 49: -0.90 1.25 -2.42; O 140: -2.42 0.94 -1.31; O 163: 1.81 0.25 2.34; O 160: 2.81 0.14 -1.01; In 20: -2.50 1.59 0.85; O 104: -1.27 -0.57 2.86; In 1: 3.19 0.91 0.86; O 92: -2.33 -2.58 0.97; O 85: -3.59 -0.17 0.85; In 8: -0.83 -2.60 2.51; O 93: 2.40 -2.91 -0.67; O 115: 0.09 -3.17 -2.25; O 78: -2.65 -1.91 -2.12; Zn 57: 2.46 -2.86 1.22; O 155: 2.24 2.87 1.61; Ga 47: 2.85 1.26 -2.51", "about_this_form": ["A wider search in r²SCAN has since found a lower form at this site and charge."], "atoms": [{"line": "O 1s of atom 154", "is": "a hydroxyl's O", "neighbours_(and_how_many_O_each_metal_has)": "Zn at 2.04 Å (5 O), In at 2.22 Å (6 O); H at 0.972 Å", "from_the_defect_Å": 0.97, "in_the_perfect_film": "Ga at 1.86 Å (4 O), Zn at 2.06 Å (5 O), In at 2.22 Å (6 O)", "moved_from_there_Å": 0.18, "initial-state_shift_in_r²SCAN_eV": 0.22, "of_which_the_change_from_the_perfect_film_eV": 0.5, "shift_with_the_hole_eV": {"r²SCAN": 0.85, "LAK": 1.02, "HSE06": 0.85}}, {"line": "In 3d of atom 1", "is": "the most changed metal within 4 Å", "neighbours": "O at 2.06, 2.12, 2.15, 2.29, 2.31 and 2.45 Å; nearest metal Zn at 2.93 Å", "from_the_defect_Å": 3.43, "in_the_perfect_film": "O at 2.05, 2.07, 2.11, 2.31, 2.34 and 2.50 Å; nearest metal Zn at 3.05 Å", "moved_from_there_Å": 0.09, "initial-state_shift_in_r²SCAN_eV": -0.04, "of_which_the_change_from_the_perfect_film_eV": 0.25, "shift_with_the_hole_eV": {"r²SCAN": -0.03, "LAK": -0.04, "HSE06": -0.07}}], "other_atoms_within_4_Å": {"columns": "the atom (and its neighbours), its distance from the defect in Å, its initial-state shift in r²SCAN, and the change in that from the perfect film, in eV", "rows": ["O 159 (In2Ga, was In2GaZn) 2.10 0.20 -0.24", "Zn 50 (5 O) 2.48 -0.11 0.03", "Ga 27 (4 O) 2.60 0.05 0.24", "In 14 (6 O) 2.61 -0.40 -0.04", "O 119 (InGaZn2) 2.87 -0.07 0.07", "Zn 49 (4 O) 2.87 0.16 0.10", "O 140 (In2Zn2) 2.91 -0.01 0.18", "O 163 (InGaZn) 2.97 -0.36 0.10", "O 160 (In2Ga) 2.99 -0.37 0.10", "In 20 (5 O) 3.08 0.18 -0.10", "O 104 (InGaZn) 3.18 0.19 0.19", "O 92 (In3Zn) 3.61 0.10 0.08", "O 85 (In2Zn2) 3.69 0.28 0.20", "In 8 (5 O) 3.71 -0.08 -0.05", "O 93 (InZn3) 3.84 -0.51 -0.03", "O 115 (InGa2Zn) 3.89 0.21 -0.08", "O 78 (InGaZn) 3.90 0.01 -0.03", "Zn 57 (4 O) 3.96 0.02 0.01", "O 155 (In3Zn) 3.98 -0.08 -0.02", "Ga 47 (5 O) 4.00 -0.19 0.12"]}, "initial-state_shifts_in_r²SCAN_of_the_cell's_95_O_other_than_a_hydroxyl's": {"mean_change_from_the_perfect_film_of_the_12_within_4_Å_eV": 0.04, "greatest_eV": {"here": 0.77, "at_the_same_sites_in_the_perfect_film": 0.7}, "number_over_+0.8_eV": {"here": 0, "at_the_same_sites_in_the_perfect_film": 0}}, "rough_addition_to_the_shifts_beside_the_defect_if_it_were_alone,_with_no_background_or_free_carriers,_as_a_point_charge_in_the_film's_calculated_static_permittivity_eV": 0.21, "mean_seconds_for_one_hole_on_16_vCPUs,_with_the_last_two_starting_from_r²SCAN's_orbitals": {"the start in PBEsol": 316, "r²SCAN": 586, "LAK": 652, "HSE06": 3286}, "run_times": ["r²SCAN ground state, with core levels and field gradients, in VASP, 2 runs (168 to 169 atoms): 507 to 680 s each on 16 vCPUs (AMD EPYC).", "single points with a core hole in r²SCAN, then LAK, then HSE06, in VASP, 2 runs (169 atoms): 3,833 to 5,849 s each on 16 vCPUs (AMD EPYC, Intel Xeon).", "LAK ground state, with core levels and field gradients, in VASP (169 atoms): 735 s on 16 vCPUs (Intel Xeon).", "HSE06 ground state, with core levels and field gradients, in VASP (169 atoms): 2,683 s on 16 vCPUs (AMD EPYC)."]}